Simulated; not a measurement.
{"formula": "SbI2Cl", "space_group": "Imm2", "property": "Mössbauer parameters", "of": {"nucleus": "121Sb"}, "method": {"name": "r²SCAN+rVV10", "program": "dft", "known_error": "In our tests its isomer shifts missed 16 measured ones by 0.5 mm/s on average, and its quadrupole couplings missed 83 measured ones of various elements, three of them Sb's, by 10% in the median."}, "notes": ["The parameters are for atoms at rest. Velocities are for the γ ray of 37.13 keV. The coupling is eQVzz, for the ground level's tabulated quadrupole moment Q of −543 mb (Stone, IAEA, INDC(NDS)-0833, 2021).", "The isomer shift is against InSb, from the density at the nucleus by a straight line that is fitted to the measured shifts of 16 sites. In our tests that line put InSb itself at +0.47 mm/s, and not at zero. How well it ranks similar crystals hasn't been tested.", "Spin–orbit coupling is left out, which can move the gradients at and beside Sb and I. In our tests it moved some heavy elements' by next to nothing, and Bi's in Bi₂Se₃ by over half.", "Where the asymmetry is near 1, the signs and Vzz's axis say little.", "The remaining notes are on the crystal's structure and ground state.", "The gap of a halide in r²SCAN+rVV10 is typically 25 to 35% too narrow, by our tests.", "With spin–orbit coupling a gap in r²SCAN+rVV10 is usually too narrow, so it needn't be nearer the real one than the gap without."], "caution": "The crystal's structure or ground state is in some doubt; see the notes after the results.", "structure": {"cell": {"a": 4.266, "b": 12.964, "c": 5.57}, "sites": [["Sb", "2a", 0, 0, 0], ["I", "4d", 0, 0.3343, 0.4892], ["Cl", "2a", 0, 0, 0.4309]], "relaxed_in": "r²SCAN+rVV10", "starting_structure": "a calculated one from the Alexandria database"}, "values": {"sites": {"Sb": {"isomer_shift_mm_per_s": -7.6, "quadrupole_coupling_mm_per_s": -0.37, "Vzz_1e21_V_per_m2": 0.84, "asymmetry": 0.87, "Vzz_axis": "along c (towards a neighbouring Cl)"}}}, "ground_state": {"method": "r²SCAN+rVV10", "program": "dft", "energy_above_hull_meV_per_atom": 39, "magnetic_order": "none"}, "notes_on_the_results": {"notes": ["By Löwdin's projections, Sb's valence shell holds 1.93 s and 2.30 p electrons, of which the p orbital along the axis of Vzz holds 0.69 electrons, and the two across it 0.81 each on average. These counts move charge from anions to cations, so they compare only between sites with like neighbours, and to about 0.03 electron. In our tests an imbalance of under 0.2 electron followed the gradient poorly. In a few test crystals an s electron was worth about −19 mm/s of shift, and a p electron +1.", "The remaining notes are on the crystal's structure and ground state.", "The crystal's relaxation moved far from the starting structure.", "The crystal's relaxation began in space group Cm with 4 atoms in the primitive cell, and ended within 0.03 Å of the higher symmetry of space group Imm2."]}, "run_times": {"this_property": ["r²SCAN+rVV10 single point with electric field gradients (4 atoms, 243 k-points): 25 s on 4 vCPUs (Intel Xeon).", "r²SCAN+rVV10 single point (4 atoms, 243 k-points): 37 s on 4 vCPUs (Intel Xeon).", "Together these used 4.1 vCPU-minutes."]}}